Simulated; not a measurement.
{"formula": "BaY4Si5O17", "space_group": "P2_1/m", "property": "point defect", "of": {"defect": "Ba vacancy"}, "method": {"name": "DD-RSH-CAM supercell at one k-point, with the atoms held where r²SCAN left them after a search in PBEsol, and corrected for its size", "program": "VASP 6.6.1, with our DFT code for the band gap and the permittivities, and pydefect 0.10.1 for the correction"}, "notes": ["Charges from +2 to −2 were calculated, in a supercell of 162 atoms whose images lie 10.0 Å apart. There, at one mean-value k-point, away from Γ, VASP relaxed 44 defect structures with PBEsol, and then, with r²SCAN, the best at each charge that the defect held. A relaxation stops, often at its first step in the second functional, once it is predicted to gain under 4 meV more in the first or 8 meV in the second, and that gain is counted. One that runs out of steps may have up to 50 meV left. The size correction (after Kumagai and Oba) uses a static permittivity of 8.8 to 10.8 by axis.", "The exact exchange is cut off at 8.0 Å, the radius of a sphere of the supercell's volume, but the nearest images lie only 10.0 Å apart. A bond's or an ion's electrons spread over an Å or two, so they partly exchange with their own copies, which lowers the valence band, and can put a level in DD-RSH-CAM too high in the gap by perhaps 0.2 eV.", "The remaining notes are on the crystal's structure and ground state.", "The gap in r²SCAN is typically 20 to 30% too narrow, by our tests."], "caution": "Some of these results are doubtful; see the notes after them.", "structure": {"cell": {"a": 5.542, "b": 19.794, "c": 6.881, "beta": 106.65}, "sites": [["Ba", "2e", 0.2433, 0.25, 0.3107], ["Y", "4f", 0.3011, 0.0389, 0.6182], ["Y", "4f", 0.3523, 0.6584, 0.0185], ["Si", "2e", 0.0644, 0.25, 0.7807], ["Si", "4f", 0.1968, 0.0608, 0.0956], ["Si", "4f", 0.2284, 0.6358, 0.4927], ["O", "2a", 0, 0, 0], ["O", "2e", 0.3559, 0.25, 0.9186], ["O", "2e", 0.8665, 0.25, 0.9142], ["O", "4f", 0.0184, 0.1837, 0.6304], ["O", "4f", 0.0437, 0.1284, 0.1151], ["O", "4f", 0.1031, 0.5635, 0.5188], ["O", "4f", 0.3624, 0.6735, 0.703], ["O", "4f", 0.3696, 0.0732, 0.9412], ["O", "4f", 0.3741, 0.0342, 0.3131], ["O", "4f", 0.4194, 0.6295, 0.3516]], "relaxed_in": "r²SCAN", "starting_structure": "a calculated one from the Materials Project"}, "values": {"stable_charges": null, "transition_levels": null}, "ground_state": {"method": "r²SCAN", "program": "our DFT code", "energy_above_hull_meV_per_atom": 0, "magnetic_order": "none"}, "notes_on_the_results": {"notes": ["VASP then ran DD-RSH-CAM on six of the defect's structures and on the perfect cell, with the atoms held. Those are the states that were stable in r²SCAN or might become so, and the hybrid hasn't tested any other charge. The valence-band top is the perfect cell's highest level, moved by r²SCAN's step from its k-point to the true top, and the gap of 8.7 eV is DD-RSH-CAM's by our DFT code. DD-RSH-CAM's share of exact exchange falls from 100% at short range to 33% at long range, which is the inverse of the crystal's electronic permittivity, and is half way between at 0.3 Å.", "Its levels in DD-RSH-CAM aren't settled, since the exact exchange reaches too far for a supercell of this shape.", "Counting from the valence-band top, the study from r²SCAN's energies, in HSE06's gap of 6.6 eV, has (+2/−1) unsettled at 0.85 eV; (−1/−2) at 2.05 eV. That puts (−1/−2) 4.59 eV below HSE06's conduction-band bottom. That study's energy at a charge of −1 isn't plain r²SCAN's, whose self-interaction tends to spread a carrier. The trapped hole's energy is taken from its orbital, as calculated in the same structure without that carrier.", "These further numbers aren't settled. By DD-RSH-CAM's own states, at +2, +1, 0, −1 and −2, (+2/+1) lies 2.06 eV above the valence-band top, (+1/−1) lies 2.72 eV above the valence-band top and (−1/−2) lies 2.96 eV above the valence-band top."], "on_the_method": {"known_error": "This sort of defect wasn't checked systematically, but donors' levels deeper than 0.1 eV were 0.4 eV from measured ones on average, and anion vacancies' 0.2 eV."}}, "run_times": {"this_property": ["Our DFT code, r²SCAN DFPT permittivity and Born charges with their ground state (54 atoms, 12 k-points, further k-points of its own for the field's response): 57 s on 16 vCPUs (AMD EPYC).", "Our DFT code, RPA@r²SCAN dielectric matrix at one q-point with its ground state (54 atoms, 3 k-points, 3,017 empty bands, 100 eV screening cutoff): 6.1 min on 16 vCPUs (AMD EPYC).", "Our DFT code, DD-RSH-CAM single point (54 atoms, 10 k-points): 3.6 min on 32 vCPUs (AMD EPYC).", "Our DFT code, DD-RSH-CAM's screened stand-in single point with band energies (54 atoms, 10 k-points, bands at 2 k-points): 4.0 min on 32 vCPUs (AMD EPYC).", "Our DFT code, r²SCAN single point (54 atoms, 12 k-points): 11 s on 16 vCPUs (AMD EPYC).", "Our DFT code, HSE06 single point with band energies (54 atoms, 10 k-points, bands at 2 k-points): 4.4 min on 32 vCPUs (AMD EPYC).", "Our DFT code, r²SCAN single point with band energies (54 atoms, 24 k-points, bands at 4 k-points): 20 s on 16 vCPUs (AMD EPYC).", "Our DFT code, r²SCAN DFPT Γ-point phonons, permittivity and Born charges with their ground state (54 atoms, 12 k-points, further k-points of its own for the field's response): 5.2 min on 16 vCPUs (AMD EPYC).", "pydefect, finite-size charge corrections, 47 runs: 2 to 6 s each on 4 vCPUs, summing to 2.6 min.", "Its runs, timed or not, include those on the perfect crystal, and the semilocal search for the defect's structures."]}}